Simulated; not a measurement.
{"formula": "MgPt2RhO6", "space_group": "Cmmm", "property": "electric field gradients and quadrupole couplings", "method": {"name": "r²SCAN", "program": "dft", "known_error": "In our tests on 74 crystals, none a known magnet or with a U, 83 quadrupole couplings lay typically 10% from the measured ones, but small ones can be far off, and in four salts with nearly degenerate d orbitals Fe's Mössbauer splittings were mostly 1.6 to 3 times too large."}, "notes": ["The gradients are for atoms at rest. Vzz is the tensor's principal value of largest size. A coupling is the size of eQVzz/h, for the isotope's tabulated quadrupole moment Q (Stone, IAEA, INDC(NDS)-0833, 2021). A site's number counts its element's sites in the structure's order.", "Spin–orbit coupling is left out, which can move the gradients at and beside Pt. In our tests it moved some heavy elements' by next to nothing, and Bi's in Bi₂Se₃ by over half.", "The gradients are those of the magnetic state, whose order, uneven filling of the orbitals or slight distortion can give a site a gradient or an asymmetry that the structure's symmetry forbids. Where it makes a site's atoms differ, the largest is given. An NQR line leaves out the hyperfine field of that order, which would split it.", "The remaining notes are on the crystal's structure and ground state.", "Without a U, r²SCAN can turn an insulating oxide or halide with moments into a metal.", "r²SCAN can give a metal moments that are too large, or that the real one lacks, and can choose the wrong order."], "caution": "Some of these results are doubtful; see the notes after them.", "values": {"sites": {"Mg": {"Vzz_1e21_V_per_m2": 2.35, "asymmetry": 0.35, "Vzz_axis": "along a", "isotope": "25Mg", "quadrupole_coupling_size_MHz": 11.3, "highest_NQR_line_MHz": 3.32}, "Pt": {"Vzz_1e21_V_per_m2": null}, "Rh": {"Vzz_1e21_V_per_m2": 6.81, "asymmetry": 0.48}, "O1": {"Vzz_1e21_V_per_m2": -13.8, "asymmetry": 0.6, "isotope": "17O", "quadrupole_coupling_size_MHz": 8.56, "highest_NQR_line_MHz": 2.42}, "O2": {"Vzz_1e21_V_per_m2": -10.9, "asymmetry": 0.34, "isotope": "17O", "quadrupole_coupling_size_MHz": 6.73, "highest_NQR_line_MHz": 1.98}}}, "structure": {"cell": {"a": 7.076, "b": 9.992, "c": 3.138}, "sites": [["Mg", "2a", 0, 0, 0], ["Pt", "4f", 0.25, 0.25, 0.5], ["Rh", "2b", 0.5, 0, 0], ["O", "4j", 0, 0.1477, 0.5], ["O", "8p", 0.2088, 0.3724, 0]], "relaxed_in": "r²SCAN", "starting_structure": "a calculated one from the Open Quantum Materials Database"}, "ground_state": {"method": "r²SCAN", "program": "dft", "energy_above_hull_meV_per_atom": 64, "magnetic_order": "ferromagnetic", "kind_of_order_is_decided_in_this_method": false}, "notes_on_the_results": {"notes": ["In 10²¹ V/m², Vzz comes out as +7.91 (asymmetry 0.32) at Pt. That isn't given as a value, since it's what is left of large parts that cancel, on which our codes have disagreed.", "At Rh, O1 and O2, a coarser mesh of k-points may change the gradient by up to a quarter, or by 0.04 × 10²¹ V/m² where it is small.", "The remaining notes are on the crystal's structure and ground state.", "The magnetic order is undecided, since the lowest states are too close to rank with confidence."]}, "run_times": {"this_property": ["r²SCAN single point with electric field gradients, 2 runs (10 atoms, spin-polarised): 49 s (1,620 k-points) and 94 s (3,672 k-points) on 16 vCPUs (Intel Xeon)."]}}